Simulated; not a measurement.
{"formula": "Cu6MgO8", "space_group": "Fm-3m", "property": "electric field gradients and quadrupole couplings", "method": {"name": "r²SCAN", "program": "dft", "known_error": "In our tests on 74 crystals, none a known magnet or with a U, 83 quadrupole couplings lay typically 10% from the measured ones, but small ones can be far off, and in four salts with nearly degenerate d orbitals Fe's Mössbauer splittings were mostly 1.6 to 3 times too large."}, "notes": ["The gradients are for atoms at rest. Vzz is the tensor's principal value of largest size. A coupling is the size of eQVzz/h, for the isotope's tabulated quadrupole moment Q (Stone, IAEA, INDC(NDS)-0833, 2021).", "The remaining notes are on the crystal's structure and ground state.", "Without a U, r²SCAN can turn an insulating oxide or halide with moments into a metal.", "r²SCAN can give a metal moments that are too large, or that the real one lacks, and can choose the wrong order."], "caution": "Some of these results are doubtful; see the notes after them.", "values": {"sites": {"Cu": {"Vzz_1e21_V_per_m2": 2.0, "asymmetry": 0.18, "isotope": "63Cu", "quadrupole_coupling_size_MHz": 10.6, "highest_NQR_line_MHz": 5.35}, "Mg": {"Vzz_1e21_V_per_m2": 0.28, "asymmetry": 0.35, "isotope": "25Mg", "quadrupole_coupling_size_MHz": 1.33, "highest_NQR_line_MHz": 0.391}, "O": {"Vzz_1e21_V_per_m2": -12.1, "asymmetry": 0.22, "isotope": "17O", "quadrupole_coupling_size_MHz": 7.5, "highest_NQR_line_MHz": 2.23}}}, "structure": {"cell": {"a": 9}, "sites": [["Cu", "24d", 0, 0.25, 0.25], ["Mg", "4a", 0, 0, 0], ["O", "32f", 0.1411, 0.1411, 0.1411]], "relaxed_in": "r²SCAN", "starting_structure": "a calculated one, made by putting other elements into a structure from the Materials Project or the Crystallography Open Database and relaxing it with the learned potential PET-OMat"}, "ground_state": {"method": "r²SCAN", "program": "dft", "energy_above_hull_meV_per_atom": 16, "magnetic_order": "ferrimagnetic", "kind_of_order_is_decided_in_this_method": false}, "notes_on_the_results": {"notes": ["By Löwdin's projections, Cu's d orbitals hold 9.30 electrons, and dxy + dx²−y² − (dxz + dyz)/2 − dz² is −0.47, with z along the axis of Vzz. These counts move charge from anions to cations, so they compare only between sites with like neighbours, and to about 0.03 electron. A positive imbalance makes Vzz more positive, but uneven p orbitals, which aren't counted, often outweigh it.", "At Mg and O, a coarser mesh of k-points may change the gradient by up to a quarter, or by 0.04 × 10²¹ V/m² where it is small.", "The gradients are those of the magnetic state, whose order, uneven filling of the orbitals or slight distortion can give a site a gradient or an asymmetry that the structure's symmetry forbids. Where it makes a site's atoms differ, the largest is given. Vzz runs from ±0.57 to 2.00 at Cu. An NQR line leaves out the hyperfine field of that order, which would split it.", "The remaining notes are on the crystal's structure and ground state.", "The magnetic order is undecided, since the lowest states are too close to rank with confidence.", "In its magnetic order, a distortion strains the crystal by up to 0.7% and shifts atoms by up to 0.03 Å, which is averaged out in the structure that is given."]}, "run_times": {"this_property": ["r²SCAN single point with electric field gradients, 2 runs (15 atoms, spin-polarised): 39 s (8×8×8 k-mesh) and 49 s (10×10×10 k-mesh) on 16 vCPUs (AMD EPYC).", "r²SCAN single point (15 atoms, 8×8×8 k-mesh, spin-polarised): 50 s on 16 vCPUs (AMD EPYC).", "Together these used 37 vCPU-minutes."]}}